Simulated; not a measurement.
{"formula": "CaSnS3", "space_group": "P2_1/c", "property": "relaxed structure and formation energy", "method": {"name": "r²SCAN+rVV10", "program": "dft", "known_error": "On layered crystals in our tests, it missed measured formation enthalpies by 0.08 eV per atom and volumes by 1.9% on average. Its competing phases and elements may have used any of our builds. Put on one zero, their energies agreed within 0.13 meV per atom in nine of ten, but about one magnetic run in fifty ended in another state."}, "notes": ["A learned potential took the relaxation's first steps, and DFT finished it. No distortion of lower symmetry was looked for, except any that an order of spins or orbitals brings, so the crystal may be unstable against one.", "The values with spin–orbit coupling rest on a further run, with no atom moved. All the others leave it out.", "The hull is built from a list of measured and predicted phases of these elements, in the same method. Most of those were relaxed by a learned potential and then loosely by DFT, which in a few left the potential's cell as it was.", "A label such as S1 counts that element's sites, in the structure's order.", "The formation energy is relative to fcc Ca, grey Sn and orthorhombic S₈.", "The gap in r²SCAN+rVV10 is typically 20 to 30% too narrow, by our tests."], "values": {"formation_energy_eV_per_atom": -1.197, "energy_above_hull_meV_per_atom": 110, "cohesive_energy_eV_per_atom": 4.18, "band_gap_eV": 1.85, "gap_is_direct": true, "least_direct_gap_eV": 1.85, "density_g_per_cm3": 3.26, "volume_Å3_per_atom": 25.94, "magnetic_order": "none", "formation_energy_with_spin_orbit_eV_per_atom": -1.195, "band_gap_with_spin_orbit_eV": 1.86, "least_direct_gap_with_spin_orbit_eV": 1.86, "dimensions_of_bonding": 2, "is_polar": false, "nearest_neighbours_Å": {"Sn–S": 2.35, "Ca–S": 2.78}, "neighbours": {"Ca": "6 S at 2.78 to 2.97 Å", "Sn": "4 S at 2.35 to 2.47 Å [SnS₄ tetrahedron, angles 99 to 123°]", "S1": "1 Sn at 2.40 Å and 3 Ca (1 at 2.78, 1 at 2.81 and 1 at 2.85 Å)", "S2": "1 Sn at 2.35 Å and 2 Ca at 2.80 and 2.85 Å", "S3": "2 Sn at 2.46 and 2.47 Å (104° apart) and 1 Ca at 2.97 Å"}, "shortest_distances_of_other_pairs_Å": {"Ca–Sn": 3.67, "Sn–Sn": 3.88}, "lowest_mixture_of_other_formulas": [{"formula": "SnS2", "space_group": "P-3m1", "share_of_atoms": 0.6, "formation_energy_eV_per_atom": -0.521, "structure_is_from": "the Materials Project"}, {"formula": "CaS", "space_group": "Fm-3m", "share_of_atoms": 0.4, "formation_energy_eV_per_atom": -2.485, "structure_is_from": "the Materials Project"}], "energy_above_that_mixture_meV_per_atom": 110}, "measured": ["Measured on CaSnS3 (orthorhombic, Pnma): band gap 1.72 eV (film)."], "structure": {"cell": {"a": 10.145, "b": 7.551, "c": 7.131, "beta": 108.28}, "sites": [["Ca", "4e", 0.1549, 0.1132, 0.4146], ["Sn", "4e", 0.2683, 0.6494, 0.468], ["S", "4e", 0.0399, 0.7316, 0.9078], ["S", "4e", 0.3113, 0.1141, 0.823], ["S", "4e", 0.3701, 0.6079, 0.8268]], "relaxed_in": "r²SCAN+rVV10", "before_relaxation": {"source": "a calculated one from the Alexandria database", "space_group": "P2_1/c", "cell": {"a": 10.708, "b": 7.676, "c": 7.188, "beta": 107.51}, "sites": [["Ca", "4e", 0.1481, 0.1148, 0.4136], ["Sn", "4e", 0.2535, 0.6508, 0.461], ["S", "4e", 0.0373, 0.7255, 0.9], ["S", "4e", 0.2941, 0.1125, 0.8175], ["S", "4e", 0.353, 0.6091, 0.8189]]}}, "notes_on_the_results": {"notes": ["Through its 6 S, Ca shares edges with 3 Ca and 1 Sn, and corners with 2 Ca (Ca–S–Ca 126°) and 5 Sn. Through its 4 S, Sn shares an edge with 1 Ca, and corners with 5 Ca and 2 Sn (Sn–S–Sn 104°).", "The strongest bonds, judged by their lengths, form layers, and the shortest contact between those is S–S at 3.41 Å.", "Another structure of this formula, one from the Materials Project in space group Pnma, lies 61 meV per atom below the crystal. That structure has a formation energy of −1.259 eV per atom and 21.4 Å³ per atom, and is listed with 20 atoms in its primitive cell. On its own mesh of k-points, that structure's gap is 1.1 eV in r²SCAN+rVV10.", "No moments survive from a start with parallel spins.", "The band gap is direct, at Γ."]}, "run_times": {"relaxation_and_ground_state": ["The learned potential PET-MAD, first guess at the structure, which DFT may not use (20 atoms): 15 s on 4 vCPUs (AMD EPYC).", "r²SCAN+rVV10 single point (20 atoms, 24 k-points, spin-polarised): 14 s on 16 vCPUs (Intel Xeon).", "r²SCAN+rVV10 single point (20 atoms, 12 k-points): 10 s on 4 vCPUs (Intel Xeon).", "r²SCAN+rVV10 relaxation, 2 runs (20 atoms): 9 s (72 k-points, 2 steps) and 18 s (24 k-points, 8 steps) on 16 vCPUs.", "r²SCAN+rVV10 single point with band energies, 2 runs (20 atoms, 24 k-points): 17 s (bands at 20 k-points) and 18 s (bands at 55 k-points) on 16 vCPUs (Intel Xeon).", "r²SCAN+rVV10+SOC single point with band energies (20 atoms, 12 k-points, bands at 12 k-points): 18 s on 16 vCPUs (Intel Xeon).", "Together these used 27 vCPU-minutes."]}}